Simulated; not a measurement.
{"material": "amorphous SiO₂/largely crystalline HfO₂ with an oxide layer of 50% Mg and 50% Th", "family": "dipole layers between amorphous silica and largely crystalline hafnia", "design": {"dopant": "Th", "codopant": "Mg", "share": 50}, "added_cations_1e14_per_cm2": {"Mg": 3.63, "Th": 3.63}, "method": "Learned potentials made this structure. NEP89 quenched the two films, and PET-MAD relaxed them, and then, with every mass set to 25 u, melted the middle of the stack at 5000 K, held it at 3200 K for 4.5 ps, cooled it to 1400 K in 9 ps and then to 100 K, and relaxed it. r²SCAN at 500 eV (PAW, Γ point, dipole correction) then relaxed it for up to 12 steps, towards 0.12 eV/Å. Atoms tagged 0 stayed where the potentials put them, and those tagged 2 moved as one body. The undoped stacks' and crystalline oxides' values were calculated beforehand in the DFT code, with the same PAW files. A threshold shift is the vacuum step of a blank, which is the same stack with a layer of HfO₂, less this stack's.", "check_against_measurements": "This method missed its check: for six elements, differences between mean shifts were 0.32 V off, where 0.25 was allowed and predicting no change gives 0.44. That supports a large change's direction, and not its size. The other quantities are unchecked. No measured shift was compared for Th.", "limits": "There is no silicon channel, gate metal or fixed charge, and the layer was put at the interface by hand. The potentials have no explicit long-range electrostatics. PET-MAD's energies favour large dipoles more than r²SCAN's do, so it probably exaggerates differences between layers. The slab's free faces can set its gap. The melt's height is fixed by an assumed volume for each oxide, which the added thickness mostly repeats.", "note": "This is one small glass. Its step scatters from glass to glass by 0.6 to 1.2 V, depending on the layer, so only the mean of many is a prediction. A state's shares are as the DFT code divides it among the atoms, and another division would give other shares.", "zero_of_the_shifts": "The blank only adds HfO₂ to HfO₂, which should shift nothing, yet its vacuum step lies 0.26 ± 0.05 V from that of the stack with no layer, for an unknown cause. So the zero of these shifts is unsure by about that much, and those from the blank were mostly more negative than the measured ones.", "threshold_shift_of_all_cells_V": {"mean": -0.279, "standard_error": 0.066, "cells": 128, "mean_from_the_stack_with_no_layer": -0.014}, "r2SCAN": {"vacuum_step_hafnia_less_silica_eV": -0.16, "slab_gap_eV": 3.65, "highest_filled_state_shares": {"Si": 0.0, "O": 0.95, "Hf": 0.05, "Mg": 0.0, "Th": 0.0}, "lowest_empty_state_shares": {"Si": 0.1, "O": 0.56, "Hf": 0.01, "Mg": 0.09, "Th": 0.23}, "threshold_shift_V": -1.446, "largest_force_left_eV_per_angstrom": 0.451, "dopants": {"Mg": {"effective_coordination_number": 4.08, "oxygen_bond_angstrom": 1.985, "share_of_its_oxygens_on_Si": 0.47, "share_of_its_oxygens_on_Hf": 0.59}, "Th": {"effective_coordination_number": 5.07, "oxygen_bond_angstrom": 2.298, "share_of_its_oxygens_on_Si": 0.53, "share_of_its_oxygens_on_Hf": 0.47}}, "Si_O_Si_bridges": 41, "oxygens_on_one_Si": 14, "O_O_bonds": 0}, "structure_from_the_learned_potentials": {"cell_angstrom": [10.5, 10.5, 29.0], "elements": "Si Si O O Si O O Si O Si Si Si O O O O Si Si O O O O Si O O O O O Si O Si O O O O O Si O Si O Si O O O O O O O O O Si O Si Si Si Si O Si O O O O O Si Si O O O O O O Si O Hf O Hf O O O O O O O O O Hf O Hf Hf O O O O O O Hf Hf O Hf Hf O O O O O O Hf Hf O Hf Hf Hf O O Hf O Hf O O Hf O Hf O O Hf Hf O Hf O O O O O O Hf O O O O Hf O Hf O O O Mg O Mg O O Th O Th O O O O Th O O Mg Mg O Th", "tags": "01100001000110100010110101011010010101101011100000010111000111101101010122212111112121121221121211112112222111212221222222221211222111221122111111111111111111111111", "positions_angstrom": [[4.136, 7.156, 6.378], [7.208, 9.637, 12.478], [7.058, 1.995, 10.456], [8.192, 3.64, 8.697], [0.783, 10.255, 6.03], [3.46, 0.611, 9.062], [5.888, 6.121, 8.597], [3.579, 4.67, 12.722], [10.328, 5.417, 7.975], [1.398, 2.364, 6.524], [1.23, 7.497, 5.95], [5.334, 4.029, 14.787], [8.434, 9.17, 11.541], [1.045, 3.868, 6.1], [2.124, 4.161, 10.097], [9.166, 0.664, 8.896], [3.33, 0.616, 7.455], [4.938, 7.411, 8.994], [5.608, 2.734, 13.805], [4.761, 0.127, 6.916], [4.228, 8.362, 13.206], [4.592, 2.123, 18.217], [5.347, 4.935, 7.575], [4.703, 5.308, 13.795], [4.253, 4.158, 8.484], [2.835, 3.492, 13.514], [7.31, 9.97, 7.131], [1.38, 6.554, 9.889], [9.284, 7.826, 11.181], [4.71, 5.647, 6.259], [8.258, 2.965, 10.159], [0.608, 2.029, 7.905], [0.932, 1.259, 5.395], [1.195, 0.827, 10.259], [3.703, 7.352, 7.937], [4.412, 4.473, 11.303], [5.804, 9.42, 7.2], [3.556, 2.238, 10.767], [8.994, 5.18, 12.116], [8.168, 1.87, 6.75], [0.014, 1.493, 9.337], [9.794, 10.191, 6.627], [0.679, 0.687, 16.32], [5.843, 9.538, 11.594], [2.368, 5.742, 12.282], [0.265, 6.257, 5.506], [1.03, 7.616, 7.579], [5.348, 8.243, 6.132], [2.071, 10.156, 7.049], [5.714, 8.797, 8.703], [7.937, 3.423, 7.123], [9.843, 2.578, 10.323], [8.584, 0.428, 7.374], [2.814, 0.806, 10.475], [3.689, 3.714, 10.023], [1.447, 5.361, 10.941], [6.418, 3.913, 6.946], [10.377, 4.962, 6.413], [2.784, 7.264, 5.522], [4.367, 7.627, 10.53], [0.026, 7.767, 12.21], [10.499, 4.977, 11.515], [9.654, 2.743, 15.655], [0.256, 6.779, 8.744], [4.381, 8.83, 11.664], [8.324, 6.531, 11.516], [2.973, 2.084, 6.826], [9.63, 7.641, 9.572], [0.846, 8.879, 5.179], [9.157, 5.281, 13.705], [8.918, 4.305, 6.168], [9.621, 1.269, 16.311], [3.582, 0.38, 23.757], [10.202, 7.377, 22.293], [6.068, 2.128, 21.993], [8.569, 5.546, 19.643], [6.066, 5.627, 22.0], [4.7, 7.418, 20.094], [9.533, 1.543, 17.951], [7.088, 2.212, 18.071], [4.793, 5.644, 18.201], [2.166, 7.517, 19.978], [0.817, 9.126, 22.001], [6.148, 7.525, 16.137], [0.815, 5.628, 22.006], [0.793, 7.402, 18.546], [1.712, 2.392, 18.07], [2.289, 2.128, 23.385], [5.911, 0.451, 18.323], [8.831, 3.876, 23.762], [8.792, 2.133, 21.798], [7.34, 3.869, 19.966], [10.032, 9.118, 18.257], [3.545, 2.135, 21.801], [9.933, 5.669, 18.09], [10.202, 3.878, 22.29], [3.217, 2.263, 19.705], [4.244, 3.656, 15.91], [7.787, 8.801, 15.878], [8.476, 2.112, 19.669], [6.067, 9.127, 21.998], [2.011, 9.233, 17.989], [9.859, 3.782, 20.027], [3.543, 9.126, 21.804], [3.58, 3.877, 23.76], [8.789, 5.627, 21.805], [2.288, 5.626, 23.39], [3.408, 9.192, 19.679], [4.781, 9.116, 18.182], [8.563, 9.085, 19.643], [2.288, 9.126, 23.388], [0.723, 0.382, 18.535], [8.831, 0.38, 23.752], [8.829, 7.378, 23.763], [7.537, 9.126, 23.386], [9.952, 7.318, 20.127], [10.205, 0.378, 22.285], [6.39, 3.876, 23.811], [3.54, 5.627, 21.803], [7.539, 2.128, 23.382], [3.58, 7.377, 23.758], [4.955, 0.378, 22.287], [6.392, 0.38, 23.811], [1.14, 3.876, 23.817], [3.34, 5.705, 19.68], [7.537, 5.626, 23.388], [9.944, 0.415, 20.163], [5.905, 3.853, 18.501], [1.142, 0.379, 23.811], [1.139, 7.38, 23.821], [6.389, 7.378, 23.814], [5.931, 0.139, 16.184], [4.727, 0.356, 20.109], [2.255, 3.993, 20.056], [4.951, 3.877, 22.286], [8.791, 9.124, 21.803], [4.716, 3.889, 20.138], [7.4, 0.31, 19.77], [0.817, 2.129, 21.998], [4.952, 7.375, 22.287], [7.368, 9.073, 17.874], [5.923, 7.378, 18.243], [7.422, 7.312, 19.678], [1.97, 5.783, 18.162], [7.35, 5.34, 17.906], [5.46, 7.254, 14.293], [8.692, 0.104, 15.735], [0.835, 4.183, 18.753], [3.122, 0.807, 15.214], [7.156, 0.643, 13.066], [8.832, 4.949, 16.028], [2.201, 0.458, 19.888], [0.681, 6.816, 14.148], [1.704, 8.164, 15.247], [6.962, 8.746, 13.873], [0.849, 4.892, 15.501], [8.082, 3.937, 11.572], [5.059, 0.468, 14.348], [9.15, 7.341, 15.6], [6.721, 4.604, 15.313], [6.846, 2.408, 12.307], [2.068, 9.825, 16.031], [3.3, 10.093, 11.455], [2.065, 2.964, 15.691]]}, "structure_after_r2SCAN": {"cell_angstrom": [10.5, 10.5, 29.0], "elements": "Si Si O O Si O O Si O Si Si Si O O O O Si Si O O O O Si O O O O O Si O Si O O O O O Si O Si O Si O O O O O O O O O Si O Si Si Si Si O Si O O O O O Si Si O O O O O O Si O Hf O Hf O O O O O O O O O Hf O Hf Hf O O O O O O Hf Hf O Hf Hf O O O O O O Hf Hf O Hf Hf Hf O O Hf O Hf O O Hf O Hf O O Hf Hf O Hf O O O O O O Hf O O O O Hf O Hf O O O Mg O Mg O O Th O Th O O O O Th O O Mg Mg O Th", "tags": "01100001000110100010110101011010010101101011100000010111000111101101010122212111112121121221121211112112222111212221222222221211222111221122111111111111111111111111", "positions_angstrom": [[4.136, 7.156, 6.378], [7.172, 9.708, 12.248], [7.043, 1.975, 10.401], [8.192, 3.64, 8.697], [0.783, 10.255, 6.03], [3.46, 0.611, 9.062], [5.888, 6.121, 8.597], [3.619, 4.731, 12.628], [10.328, 5.417, 7.975], [1.398, 2.364, 6.524], [1.23, 7.497, 5.95], [5.231, 3.977, 14.758], [8.288, 9.211, 11.208], [1.045, 3.868, 6.1], [2.11, 4.189, 10.096], [9.166, 0.664, 8.896], [3.33, 0.616, 7.455], [4.938, 7.411, 8.994], [5.581, 2.777, 13.692], [4.761, 0.127, 6.916], [4.168, 8.384, 13.147], [4.815, 2.193, 17.8], [5.347, 4.935, 7.575], [4.758, 5.308, 13.722], [4.253, 4.158, 8.484], [2.802, 3.499, 13.213], [7.31, 9.97, 7.131], [1.338, 6.576, 9.918], [9.21, 7.89, 11.023], [4.71, 5.647, 6.259], [8.248, 2.939, 10.129], [0.608, 2.029, 7.905], [0.932, 1.259, 5.395], [1.176, 0.846, 10.246], [3.703, 7.352, 7.937], [4.45, 4.539, 11.211], [5.804, 9.42, 7.2], [3.553, 2.258, 10.731], [8.922, 5.237, 11.996], [8.168, 1.87, 6.75], [0.003, 1.505, 9.331], [9.794, 10.191, 6.627], [0.758, 0.718, 15.909], [5.698, 9.696, 11.523], [2.423, 5.842, 12.229], [0.265, 6.257, 5.506], [1.03, 7.616, 7.579], [5.348, 8.243, 6.132], [2.071, 10.156, 7.049], [5.714, 8.797, 8.703], [7.937, 3.423, 7.123], [9.838, 2.591, 10.315], [8.584, 0.428, 7.374], [2.788, 0.836, 10.458], [3.678, 3.735, 10.003], [1.445, 5.38, 10.964], [6.418, 3.913, 6.946], [10.377, 4.962, 6.413], [2.784, 7.264, 5.522], [4.351, 7.64, 10.516], [-0.114, 7.901, 12.115], [10.507, 5.033, 11.607], [9.725, 2.737, 15.267], [0.256, 6.779, 8.744], [4.301, 8.87, 11.614], [8.299, 6.545, 11.284], [2.973, 2.084, 6.826], [9.619, 7.703, 9.439], [0.846, 8.879, 5.179], [8.846, 5.358, 13.572], [8.918, 4.305, 6.168], [9.696, 1.274, 15.964], [3.812, 0.472, 23.36], [10.432, 7.47, 21.896], [6.298, 2.221, 21.596], [8.798, 5.689, 19.295], [6.296, 5.72, 21.603], [4.911, 7.487, 19.737], [9.692, 1.602, 17.582], [7.306, 2.309, 17.68], [4.942, 5.739, 17.821], [2.394, 7.629, 19.454], [1.047, 9.218, 21.604], [6.253, 7.548, 15.847], [1.045, 5.721, 21.609], [1.068, 7.53, 17.957], [1.844, 2.463, 17.664], [2.519, 2.221, 22.988], [6.124, 0.542, 17.984], [9.061, 3.969, 23.365], [9.022, 2.226, 21.4], [7.563, 3.989, 19.518], [10.252, 9.249, 17.852], [3.774, 2.228, 21.404], [10.081, 5.627, 17.658], [10.432, 3.97, 21.893], [3.454, 2.359, 19.315], [3.956, 3.665, 15.655], [7.834, 8.849, 15.584], [8.666, 2.222, 19.302], [6.297, 9.219, 21.601], [2.256, 9.448, 17.659], [10.077, 3.866, 19.674], [3.773, 9.218, 21.407], [3.81, 3.97, 23.362], [9.019, 5.719, 21.408], [2.518, 5.719, 22.993], [3.61, 9.314, 19.302], [5.004, 9.207, 17.857], [8.821, 9.166, 19.267], [2.518, 9.219, 22.991], [0.932, 0.511, 18.196], [9.061, 0.473, 23.355], [9.059, 7.47, 23.366], [7.767, 9.219, 22.989], [10.214, 7.387, 19.65], [10.435, 0.471, 21.888], [6.62, 3.969, 23.414], [3.77, 5.719, 21.406], [7.769, 2.221, 22.985], [3.809, 7.469, 23.361], [5.185, 0.471, 21.89], [6.622, 0.472, 23.414], [1.37, 3.969, 23.42], [3.511, 5.79, 19.278], [7.767, 5.719, 22.991], [10.164, 0.511, 19.787], [6.097, 3.959, 18.055], [1.372, 0.471, 23.414], [1.369, 7.472, 23.424], [6.619, 7.471, 23.417], [6.134, 0.095, 15.873], [4.946, 0.484, 19.732], [2.463, 4.059, 19.675], [5.181, 3.97, 21.889], [9.021, 9.216, 21.406], [4.934, 3.963, 19.72], [7.632, 0.398, 19.382], [1.047, 2.222, 21.601], [5.182, 7.468, 21.89], [7.575, 9.083, 17.553], [6.135, 7.434, 17.998], [7.642, 7.438, 19.437], [2.13, 5.811, 17.765], [7.498, 5.627, 17.627], [5.495, 7.274, 14.104], [8.795, 0.116, 15.358], [1.027, 4.259, 18.407], [3.132, 0.746, 14.87], [7.221, 0.688, 12.886], [8.842, 4.939, 15.831], [2.413, 0.593, 19.554], [0.629, 6.892, 14.052], [1.542, 7.941, 15.641], [6.974, 8.74, 13.574], [0.73, 4.944, 15.091], [8.058, 3.962, 11.467], [5.101, 0.457, 14.123], [9.2, 7.349, 15.336], [6.505, 4.297, 15.642], [6.848, 2.471, 12.239], [2.108, 9.793, 15.731], [3.186, 10.094, 11.432], [1.921, 2.907, 15.306]]}, "run_times": ["melt and quench of 2 cells with the learned potential PET-MAD, 64 runs (164 atoms): 2,047 to 6,307 s each on 4 vCPUs (AMD EPYC, Intel Xeon).", "r²SCAN relaxation, 128 runs (164 atoms): 174 to 1,179 s each on 16 vCPUs (AMD EPYC, Intel Xeon).", "HSE06 single point, 4 runs (164 atoms): 700 to 747 s each on 16 vCPUs (AMD EPYC)."]}